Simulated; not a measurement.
{"formula": "Hf4AuC2As", "space_group": "P-6m2", "property": "Bader charges", "method": {"name": "r²SCAN, with Bader's analysis of the density", "program": "our DFT code", "known_error": "In our tests on over 100 crystals, our DFT code's and VASP's mean charges of an element differed by 0.01 e in the median, and by about 0.3 e at most, in perchlorates, where our DFT code's match a calculation with all the electrons."}, "notes": ["A Bader charge is not an oxidation state: in a salt it's usually smaller, and in an alloy it also counts how the atoms share the space.", "Our own script averages the atoms' charges, and gives any maximum of the density on a bond between two like atoms of a non-metal or metalloid to those atoms.", "Electrons between the atoms, as in an electride, count as an atom's unless the density has a maximum there.", "The values leave out spin–orbit coupling."], "structure": {"cell": {"a": 3.366, "c": 13.131}, "sites": [["Hf", "2g", 0, 0, 0.356], ["Hf", "2h", "1/3", "2/3", 0.1648], ["Au", "1a", 0, 0, 0], ["C", "2i", "2/3", "1/3", 0.2621], ["As", "1d", "1/3", "2/3", 0.5]], "relaxed_in": "r²SCAN", "starting_structure": "a calculated one from the Open Quantum Materials Database"}, "values": {"mean_charges_e": {"Hf": 1.83, "Au": -1.45, "C": -2.23, "As": -1.43}, "mean_basin_volumes_Å3": {"Hf": 12.7, "Au": 26.4, "C": 14.6, "As": 22.3}}, "ground_state": {"method": "r²SCAN", "program": "our DFT code", "energy_above_hull_meV_per_atom": 57, "magnetic_order": "none"}, "run_times": {"this_property": ["Our DFT code, r²SCAN single point with Bader charges (8 atoms, 900 k-points): 44 s on 4 vCPUs (AMD EPYC)."]}}